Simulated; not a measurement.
{"formula": "C9H17B10NO", "space_group": "P-1", "property": "electric field gradients and quadrupole couplings", "method": {"name": "r²SCAN+rVV10", "program": "dft", "known_error": "In our tests on 74 crystals, 83 quadrupole couplings of various elements lay typically 10% from the measured ones, and within 25% four times in five, though small ones can be far off."}, "notes": ["The gradients are for atoms at rest. Vzz is the tensor's principal value of largest size. A coupling is the size of eQVzz/h, for the isotope's tabulated quadrupole moment Q (Stone, IAEA, INDC(NDS)-0833, 2021). A site's number counts its element's sites in the structure's order.", "Our tests had no ²H, and no ¹⁴N in a molecule. Where water or a CH₃, NH₃ or NH₄ group turns, a measured coupling is an average, and can be far smaller.", "The remaining notes are on the crystal's structure and ground state.", "In a crystal of molecules, the gap in r²SCAN+rVV10 was typically 35 to 45% narrower than by G₀W₀ in our tests."], "caution": "Some of these results are doubtful; see the notes after them.", "structure": {"cell": {"a": 6.942, "b": 9.495, "c": 12.169, "alpha": 104.86, "beta": 105.31, "gamma": 104.8}, "sites": [["C", "2i", 0.0296, 0.4778, 0.2614], ["C", "2i", 0.0415, 0.3943, 0.6764], ["C", "2i", 0.1383, 0.3978, 0.3514], ["C", "2i", 0.2134, 0.1382, 0.6067], ["C", "2i", 0.2355, 0.2205, 0.7247], ["C", "2i", 0.328, 0.0393, 0.5891], ["C", "2i", 0.3698, 0.2021, 0.8236], ["C", "2i", 0.4648, 0.0223, 0.6871], ["C", "2i", 0.4842, 0.1037, 0.8045], ["H", "2i", 0.0579, 0.1213, 0.3358], ["H", "2i", 0.0521, 0.2439, 0.9626], ["H", "2i", 0.1367, 0.3642, 0.8378], ["H", "2i", 0.1085, 0.1516, 0.5303], ["H", "2i", 0.1461, 0.4436, 0.4442], ["H", "2i", 0.1536, 0.5907, 0.1194], ["H", "2i", 0.2161, 0.952, 0.9324], ["H", "2i", 0.2677, 0.6378, 0.937], ["H", "2i", 0.2564, 0.7157, 0.7122], ["H", "2i", 0.2605, 0.0972, 0.1345], ["H", "2i", 0.3085, 0.9744, 0.497], ["H", "2i", 0.3846, 0.2651, 0.9152], ["H", "2i", 0.4082, 0.6449, 0.3757], ["H", "2i", 0.4117, 0.9097, 0.1181], ["H", "2i", 0.4816, 0.3516, 0.393], ["H", "2i", 0.4464, 0.0552, 0.3274], ["H", "2i", 0.4911, 0.4311, 0.1606], ["B", "2i", 0.0804, 0.8306, 0.8719], ["B", "2i", 0.0783, 0.2058, 0.28], ["B", "2i", 0.078, 0.2856, 0.068], ["B", "2i", 0.1131, 0.6542, 0.8804], ["B", "2i", 0.1154, 0.7054, 0.7499], ["B", "2i", 0.1404, 0.4835, 0.1531], ["B", "2i", 0.1972, 0.1992, 0.1674], ["B", "2i", 0.2999, 0.5201, 0.3051], ["B", "2i", 0.3323, 0.3438, 0.3139], ["B", "2i", 0.3334, 0.3939, 0.1829], ["O", "2i", 0.0202, 0.3644, 0.5694], ["N", "2i", 0.1276, 0.3251, 0.7504]], "relaxed_in": "r²SCAN+rVV10", "starting_structure": "a measured one from the Crystallography Open Database"}, "values": {"sites": {"C1": {"Vzz_1e21_V_per_m2": 1.7, "asymmetry": 0.52}, "C2": {"Vzz_1e21_V_per_m2": 2.57, "asymmetry": 0.46}, "C3": {"Vzz_1e21_V_per_m2": -2.64, "asymmetry": 0.85}, "C4": {"Vzz_1e21_V_per_m2": 2.62, "asymmetry": 0.41}, "C5": {"Vzz_1e21_V_per_m2": -3.18, "asymmetry": 0.21}, "C6": {"Vzz_1e21_V_per_m2": 3.01, "asymmetry": 0.15}, "C7": {"Vzz_1e21_V_per_m2": 2.23, "asymmetry": 0.39}, "C8": {"Vzz_1e21_V_per_m2": 2.85, "asymmetry": 0.12}, "C9": {"Vzz_1e21_V_per_m2": 3.08, "asymmetry": 0.08}, "H1": {"Vzz_1e21_V_per_m2": 2.05, "asymmetry": 0.03, "isotope": "2H", "quadrupole_coupling_size_MHz": 0.142, "highest_NQR_line_MHz": 0.107}, "H2": {"Vzz_1e21_V_per_m2": 2.04, "asymmetry": 0.01, "isotope": "2H", "quadrupole_coupling_size_MHz": 0.141, "highest_NQR_line_MHz": 0.106}, "H3": {"Vzz_1e21_V_per_m2": 3.54, "asymmetry": 0.2, "isotope": "2H", "quadrupole_coupling_size_MHz": 0.245, "highest_NQR_line_MHz": 0.196}, "H4": {"Vzz_1e21_V_per_m2": 2.9, "asymmetry": 0.06, "isotope": "2H", "quadrupole_coupling_size_MHz": 0.2, "highest_NQR_line_MHz": 0.153}, "H5": {"Vzz_1e21_V_per_m2": 2.69, "asymmetry": 0.02, "isotope": "2H", "quadrupole_coupling_size_MHz": 0.186, "highest_NQR_line_MHz": 0.14}, "H6": {"Vzz_1e21_V_per_m2": 2.02, "asymmetry": 0.05, "isotope": "2H", "quadrupole_coupling_size_MHz": 0.14, "highest_NQR_line_MHz": 0.106}, "H7": {"Vzz_1e21_V_per_m2": 2.05, "asymmetry": 0.01, "isotope": "2H", "quadrupole_coupling_size_MHz": 0.142, "highest_NQR_line_MHz": 0.107}, "H8": {"Vzz_1e21_V_per_m2": 2.04, "asymmetry": 0.05, "isotope": "2H", "quadrupole_coupling_size_MHz": 0.141, "highest_NQR_line_MHz": 0.107}, "H9": {"Vzz_1e21_V_per_m2": 2.05, "asymmetry": 0.02, "isotope": "2H", "quadrupole_coupling_size_MHz": 0.142, "highest_NQR_line_MHz": 0.107}, "H10": {"Vzz_1e21_V_per_m2": 2.07, "asymmetry": 0.01, "isotope": "2H", "quadrupole_coupling_size_MHz": 0.143, "highest_NQR_line_MHz": 0.108}, "H11": {"Vzz_1e21_V_per_m2": 2.88, "asymmetry": 0.06, "isotope": "2H", "quadrupole_coupling_size_MHz": 0.199, "highest_NQR_line_MHz": 0.152}, "H12": {"Vzz_1e21_V_per_m2": 2.86, "asymmetry": 0.09, "isotope": "2H", "quadrupole_coupling_size_MHz": 0.197, "highest_NQR_line_MHz": 0.153}, "H13": {"Vzz_1e21_V_per_m2": 2.03, "asymmetry": 0.01, "isotope": "2H", "quadrupole_coupling_size_MHz": 0.141, "highest_NQR_line_MHz": 0.106}, "H14": {"Vzz_1e21_V_per_m2": 2.88, "asymmetry": 0.06, "isotope": "2H", "quadrupole_coupling_size_MHz": 0.199, "highest_NQR_line_MHz": 0.152}, "H15": {"Vzz_1e21_V_per_m2": 2.03, "asymmetry": 0.02, "isotope": "2H", "quadrupole_coupling_size_MHz": 0.14, "highest_NQR_line_MHz": 0.106}, "H16": {"Vzz_1e21_V_per_m2": 2.89, "asymmetry": 0.06, "isotope": "2H", "quadrupole_coupling_size_MHz": 0.2, "highest_NQR_line_MHz": 0.153}, "H17": {"Vzz_1e21_V_per_m2": 2.06, "asymmetry": 0.01, "isotope": "2H", "quadrupole_coupling_size_MHz": 0.143, "highest_NQR_line_MHz": 0.107}, "B1": {"Vzz_1e21_V_per_m2": -1.36, "asymmetry": 0.09, "Vzz_axis": "towards a neighbouring H", "isotope": "11B", "quadrupole_coupling_size_MHz": 1.33, "highest_NQR_line_MHz": 0.666}, "B2": {"Vzz_1e21_V_per_m2": -1.63, "asymmetry": 0.5, "Vzz_axis": "towards a neighbouring H", "isotope": "11B", "quadrupole_coupling_size_MHz": 1.59, "highest_NQR_line_MHz": 0.829}, "B3": {"Vzz_1e21_V_per_m2": -1.12, "asymmetry": 0.12, "Vzz_axis": "towards a neighbouring H", "isotope": "11B", "quadrupole_coupling_size_MHz": 1.1, "highest_NQR_line_MHz": 0.552}, "B4": {"Vzz_1e21_V_per_m2": -1.56, "asymmetry": 0.63, "Vzz_axis": "at 13° to the line to its nearest atom, an H", "isotope": "11B", "quadrupole_coupling_size_MHz": 1.53, "highest_NQR_line_MHz": 0.813}, "B5": {"Vzz_1e21_V_per_m2": -2.08, "asymmetry": 0.3, "Vzz_axis": "at 15° to the line to its nearest atom, an H", "isotope": "11B", "quadrupole_coupling_size_MHz": 2.04, "highest_NQR_line_MHz": 1.04}, "B6": {"Vzz_1e21_V_per_m2": -1.62, "asymmetry": 0.59, "Vzz_axis": "at 12° to the line to its nearest atom, an H", "isotope": "11B", "quadrupole_coupling_size_MHz": 1.59, "highest_NQR_line_MHz": 0.841}, "B7": {"Vzz_1e21_V_per_m2": -1.3, "asymmetry": 0.11, "Vzz_axis": "towards a neighbouring H", "isotope": "11B", "quadrupole_coupling_size_MHz": 1.28, "highest_NQR_line_MHz": 0.639}, "B8": {"Vzz_1e21_V_per_m2": -2.05, "asymmetry": 0.29, "Vzz_axis": "at 14° to the line to its nearest atom, an H", "isotope": "11B", "quadrupole_coupling_size_MHz": 2.01, "highest_NQR_line_MHz": 1.02}, "B9": {"Vzz_1e21_V_per_m2": -1.55, "asymmetry": 0.5, "Vzz_axis": "towards a neighbouring H", "isotope": "11B", "quadrupole_coupling_size_MHz": 1.52, "highest_NQR_line_MHz": 0.791}, "B10": {"Vzz_1e21_V_per_m2": -1.25, "asymmetry": 0.1, "Vzz_axis": "towards a neighbouring H", "isotope": "11B", "quadrupole_coupling_size_MHz": 1.22, "highest_NQR_line_MHz": 0.612}, "O": {"Vzz_1e21_V_per_m2": -15.0, "asymmetry": 0.18, "isotope": "17O", "quadrupole_coupling_size_MHz": 9.31, "highest_NQR_line_MHz": 2.78}, "N": {"Vzz_1e21_V_per_m2": -7.32, "asymmetry": 0.17, "isotope": "14N", "quadrupole_coupling_size_MHz": 3.62, "highest_NQR_line_MHz": 2.87}}}, "ground_state": {"method": "r²SCAN+rVV10", "program": "dft", "energy_above_hull_meV_per_atom": 239, "magnetic_order": "none"}, "notes_on_the_results": {"notes": ["By Löwdin's projections, B2's p orbital along the axis of Vzz holds 0.99 electrons, and the two across it 0.66 each on average; B5's p orbital along the axis of Vzz holds 0.99 electrons, and the two across it 0.62 each on average; B8's p orbital along the axis of Vzz holds 1.00 electrons, and the two across it 0.62 each on average. These counts move charge from anions to cations, so they compare only between sites with like neighbours, and to about 0.03 electron. In our tests such counts followed large changes of a gradient, but not always those of about 10%.", "Where the asymmetry is near 1, Vzz's sign and axis say little.", "The remaining notes are on the crystal's structure and ground state.", "Its volume ends 7% smaller than in the measured structure from which it began. The calculation leaves out thermal and zero-point expansion."]}, "run_times": {"this_property": ["r²SCAN+rVV10 single point with electric field gradients (76 atoms, 72 k-points): 39 s on 16 vCPUs (Intel Xeon).", "r²SCAN+rVV10 single point (76 atoms, 72 k-points): 62 s on 16 vCPUs (Intel Xeon).", "Together these used 27 vCPU-minutes."]}}